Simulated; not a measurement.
{"formula": "La2MgPt6B", "space_group": "R-3m", "property": "Bader charges", "method": {"name": "r²SCAN, with Bader's analysis of the density", "program": "our DFT code", "known_error": "In our tests on over 100 crystals, our DFT code's and VASP's mean charges of an element differed by 0.01 e in the median, and by about 0.3 e at most, in perchlorates, where our DFT code's match a calculation with all the electrons."}, "notes": ["A Bader charge is not an oxidation state: in a salt it's usually smaller, and in an alloy it also counts how the atoms share the space.", "Our own script averages the atoms' charges, and gives any maximum of the density on a bond between two like atoms of a non-metal or metalloid to those atoms.", "Electrons between the atoms, as in an electride, count as an atom's unless the density has a maximum there.", "The values leave out spin–orbit coupling."], "values": {"mean_charges_e": {"La": 1.67, "Mg": 1.56, "Pt": -0.88, "B": 0.36}, "mean_basin_volumes_Å3": {"La": 20.9, "Mg": 5.5, "Pt": 22.7, "B": 5.4}}, "structure": {"cell": {"a": 5.73, "c": 19.931}, "sites": [["La", "6c", 0, 0, 0.2816], ["Mg", "3a", 0, 0, 0], ["Pt", "18h", 0.1598, 0.8402, 0.1053], ["B", "3b", 0, 0, 0.5]], "relaxed_in": "r²SCAN", "starting_structure": "a calculated one from the Alexandria database"}, "ground_state": {"method": "r²SCAN", "program": "our DFT code", "energy_above_hull_meV_per_atom": 76, "magnetic_order": "none"}, "run_times": {"this_property": ["Our DFT code, r²SCAN single point with Bader charges (10 atoms, 675 k-points): 43 s on 4 vCPUs (AMD EPYC)."]}}